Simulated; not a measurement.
{"formula": "Ni3Pt", "space_group": "Cmcm", "property": "magnetic moments under pressure", "method": {"name": "r²SCAN, from cells of slightly less and more volume with the shape and atoms relaxed, at 0 K", "program": "dft", "known_error": "In our tests of r²SCAN on three strongly magnetic metals, the net moment's fall with pressure was within 12% of the measured one in two of them, but three times too small in YFe₂, and in 29 crystals whose d ln m/d ln V was 1 or more, another meta-GGA found no magnetic order in half, and typically differed by a factor of two in the rest."}, "notes": ["The values leave out spin–orbit coupling.", "The remaining notes are on the crystal's structure and ground state.", "r²SCAN can give a metal moments that are too large, or that the real one lacks, and can choose the wrong order."], "values": {"log_moment_slope_with_log_volume": 0.8, "hydrostatic_bulk_modulus_GPa": 210}, "structure": {"cell": {"a": 5.112, "b": 8.814, "c": 4.252}, "sites": [["Ni", "4c", 0, 0.0916, 0.25], ["Ni", "8g", 0.2451, 0.8401, 0.25], ["Pt", "4c", 0, 0.5941, 0.25]], "relaxed_in": "r²SCAN", "starting_structure": "a calculated one from the Alexandria database"}, "ground_state": {"method": "r²SCAN", "program": "dft", "energy_above_hull_meV_per_atom": 76, "magnetic_order": "ferromagnetic"}, "notes_on_the_results": {"notes": ["With 2% less and more volume (steps of 0.02 in ln V), and the shape and atoms relaxed, in the same magnetic order, the pressure changes by +4.51 and −3.90 GPa, which is a bulk modulus of 210 GPa. Each 1% of volume changes a by 0.27%, b by 0.37% and c by 0.36%.", "The integral of the spin density's size, which is 0.79 μB per atom, changes by −1.42% when squeezed and by +1.79% when stretched, so d ln m/d ln V is 0.80. The net moment changes by −0.029 and +0.042 μB per formula unit.", "The remaining notes are on the crystal's structure and ground state.", "The crystal lies 76 meV per atom above another structure of this formula, one from the Materials Project in space group Pm-3m."]}, "run_times": {"this_property": ["r²SCAN relaxation in a fixed cell, 8 runs (8 atoms, 1,000 k-points, spin-polarised): from 24 s to 80 s (both of those: 4 steps) on 16 vCPUs, summing to 6.6 min."]}}